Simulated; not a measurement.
{"material": "amorphous SiO₂/largely crystalline HfO₂ with an oxide layer of 75% Mg and 25% Sc", "family": "dipole layers between amorphous silica and largely crystalline hafnia", "design": {"dopant": "Mg", "codopant": "Sc", "share": 25}, "added_cations_1e14_per_cm2": {"Mg": 5.44, "Sc": 1.81}, "method": "Learned potentials made this structure. NEP89 quenched the two films, and PET-MAD relaxed them, and then, with every mass set to 25 u, melted the middle of the stack at 5000 K, held it at 3200 K for 4.5 ps, cooled it to 1400 K in 9 ps and then to 100 K, and relaxed it. r²SCAN at 500 eV (PAW, Γ point, dipole correction) then relaxed it for up to 12 steps, towards 0.12 eV/Å. Atoms tagged 0 stayed where the potentials put them, and those tagged 2 moved as one body. The undoped stacks' and crystalline oxides' values were calculated beforehand in the DFT code, with the same PAW files. A threshold shift is the vacuum step of a blank, which is the same stack with a layer of HfO₂, less this stack's.", "check_against_measurements": "This method missed its check: for six elements, differences between mean shifts were 0.32 V off, where 0.25 was allowed and predicting no change gives 0.44. That supports a large change's direction, and not its size. The other quantities are unchecked. Measured with Sc alone, in other stacks: −0.05 V for a whole film of its oxide, with fixed charge taken out (Adachi et al., ECS Transactions 11(4), 157, 2007).", "limits": "There is no silicon channel, gate metal or fixed charge, and the layer was put at the interface by hand. The potentials have no explicit long-range electrostatics. PET-MAD's energies favour large dipoles more than r²SCAN's do, so it probably exaggerates differences between layers. The slab's free faces can set its gap. The melt's height is fixed by an assumed volume for each oxide, which the added thickness mostly repeats.", "note": "This is one small glass. Its step scatters from glass to glass by 0.6 to 1.2 V, depending on the layer, so only the mean of many is a prediction. A state's shares are as the DFT code divides it among the atoms, and another division would give other shares.", "zero_of_the_shifts": "The blank only adds HfO₂ to HfO₂, which should shift nothing, yet its vacuum step lies 0.26 ± 0.05 V from that of the stack with no layer, for an unknown cause. So the zero of these shifts is unsure by about that much, and those from the blank were mostly more negative than the measured ones.", "threshold_shift_of_all_cells_V": {"mean": -0.385, "standard_error": 0.079, "cells": 128, "mean_from_the_stack_with_no_layer": -0.121}, "r2SCAN": {"vacuum_step_hafnia_less_silica_eV": 0.549, "slab_gap_eV": 2.916, "highest_filled_state_shares": {"O": 0.93, "Si": 0.0, "Hf": 0.06, "Mg": 0.0, "Sc": 0.0}, "lowest_empty_state_shares": {"O": 0.59, "Si": 0.15, "Hf": 0.19, "Mg": 0.04, "Sc": 0.04}, "threshold_shift_V": -2.074, "largest_force_left_eV_per_angstrom": 0.1, "dopants": {"Mg": {"effective_coordination_number": 4.43, "oxygen_bond_angstrom": 2.018, "share_of_its_oxygens_on_Si": 0.65, "share_of_its_oxygens_on_Hf": 0.52}, "Sc": {"effective_coordination_number": 4.9, "oxygen_bond_angstrom": 2.093, "share_of_its_oxygens_on_Si": 0.7, "share_of_its_oxygens_on_Hf": 0.4}}, "Si_O_Si_bridges": 38, "oxygens_on_one_Si": 20, "O_O_bonds": 0}, "structure_from_the_learned_potentials": {"cell_angstrom": [10.5, 10.5, 28.0], "elements": "O Si Si O O O Si O O O O Si O Si Si O Si Si O O O Si Si O O O O O O O O O Si O O O Si Si O O O Si O O O O Si O Si O Si O O O O Si O O Si Si O O Si Si O O Si O Si O O O Hf O O Hf O O Hf O O O Hf Hf Hf O O Hf O O Hf O O Hf O O O Hf O O O O O O Hf Hf O O O O O O O O O O O Hf Hf O O O O O O Hf Hf O O Hf O O Hf Hf Hf O O O O Hf O Hf Hf Hf O O O Mg Mg O O Mg Mg Mg Sc O Sc O O O Mg", "tags": "11011110011110101111101110110111100101000000001100000110011111001001000012212211222112212211122211111112211121121222122111212212221122222111122111111111111111111", "positions_angstrom": [[1.76, 2.504, 9.219], [1.863, 8.217, 9.329], [0.545, 3.571, 8.734], [0.159, 2.344, 12.323], [0.06, 4.132, 10.131], [7.155, 6.529, 11.363], [3.844, 4.433, 12.45], [4.433, 6.752, 5.147], [5.133, 9.379, 5.643], [5.205, 10.304, 10.547], [4.865, 5.522, 9.408], [8.039, 5.376, 10.656], [8.748, 4.283, 11.672], [8.955, 9.348, 6.784], [5.478, 8.568, 14.522], [5.259, 4.156, 5.203], [3.91, 2.455, 14.52], [0.292, 8.393, 12.109], [9.238, 7.805, 12.32], [4.498, 2.041, 9.444], [7.702, 9.942, 13.297], [8.358, 6.497, 8.038], [3.617, 9.988, 11.039], [6.766, 8.107, 15.35], [3.224, 3.619, 11.156], [4.256, 7.725, 7.585], [8.88, 6.295, 9.569], [4.037, 2.643, 16.11], [6.817, 6.023, 7.961], [3.236, 3.738, 13.777], [0.951, 7.367, 13.16], [3.253, 9.223, 12.367], [5.579, 0.825, 9.278], [9.848, 2.943, 7.76], [9.446, 10.3, 7.998], [0.301, 9.992, 12.493], [4.066, 5.213, 5.581], [3.068, 2.355, 10.181], [5.896, 3.523, 7.614], [5.955, 1.586, 5.688], [10.474, 4.151, 5.471], [6.244, 3.152, 6.068], [1.408, 8.662, 7.821], [2.59, 8.597, 5.58], [10.284, 9.016, 5.858], [8.441, 7.936, 7.358], [8.659, 4.155, 15.637], [9.368, 1.722, 10.302], [6.064, 0.06, 6.302], [7.864, 3.404, 5.881], [1.165, 8.214, 6.288], [2.559, 4.74, 5.134], [1.379, 4.453, 7.637], [7.172, 1.177, 9.221], [2.862, 1.002, 11.14], [1.242, 4.994, 6.085], [0.971, 6.608, 6.117], [2.54, 6.72, 9.213], [9.844, 3.122, 11.196], [8.654, 0.502, 9.378], [8.411, 9.882, 10.563], [7.136, 4.279, 9.835], [9.262, 3.897, 6.546], [3.867, 6.323, 8.374], [3.004, 9.294, 9.715], [5.434, 0.229, 7.802], [4.122, 8.143, 5.986], [0.752, 8.214, 10.52], [6.134, 4.733, 8.675], [9.126, 5.378, 7.187], [7.634, 10.082, 6.145], [3.843, 5.244, 7.18], [5.683, 10.404, 18.532], [5.623, 7.69, 21.05], [5.622, 10.413, 20.856], [3.001, 10.219, 15.712], [9.123, 7.69, 21.048], [7.375, 5.204, 22.811], [0.51, 7.952, 16.95], [7.378, 6.308, 19.152], [9.125, 10.413, 20.857], [0.372, 2.763, 22.861], [9.123, 3.911, 22.438], [8.885, 4.875, 18.823], [4.253, 7.569, 17.333], [3.872, 5.204, 22.811], [9.121, 2.439, 21.048], [7.598, 7.308, 16.982], [3.872, 8.012, 22.863], [7.372, 2.762, 22.866], [9.474, 10.218, 18.767], [6.998, 3.708, 18.732], [3.902, 6.593, 19.15], [9.124, 9.16, 22.44], [0.374, 8.012, 22.862], [0.374, 10.455, 22.813], [7.987, 1.982, 13.31], [0.157, 2.12, 17.22], [9.491, 7.393, 15.761], [7.442, 0.751, 19.201], [8.816, 8.442, 17.981], [7.487, 3.02, 15.765], [5.645, 6.125, 17.029], [0.372, 5.205, 22.811], [2.124, 3.91, 22.438], [7.49, 8.627, 11.922], [0.292, 1.23, 19.194], [4.139, 1.185, 19.144], [7.373, 10.453, 22.813], [1.568, 3.584, 17.928], [10.109, 3.441, 15.746], [9.125, 5.164, 20.854], [6.228, 0.844, 16.883], [2.124, 10.413, 20.856], [5.624, 5.164, 20.855], [5.624, 2.439, 21.05], [2.224, 6.733, 17.184], [5.624, 3.911, 22.438], [7.372, 6.575, 21.337], [9.329, 3.118, 18.288], [3.865, 9.572, 17.377], [0.232, 6.014, 19.011], [2.124, 2.438, 21.048], [5.411, 2.244, 13.972], [3.873, 2.763, 22.864], [3.873, 1.324, 21.339], [5.668, 5.069, 18.766], [7.374, 8.012, 22.865], [2.122, 5.164, 20.855], [2.123, 9.16, 22.439], [3.498, 6.017, 12.396], [6.015, 8.47, 18.037], [0.372, 6.574, 21.337], [5.624, 9.16, 22.44], [0.372, 1.324, 21.338], [2.123, 7.69, 21.046], [3.873, 10.454, 22.814], [1.532, 8.988, 15.539], [1.961, 1.106, 16.794], [2.145, 5.35, 18.696], [8.411, 5.01, 14.265], [7.372, 1.324, 21.339], [3.872, 6.575, 21.337], [3.225, 2.368, 17.862], [5.748, 8.068, 12.948], [2.866, 1.212, 14.205], [5.088, 10.128, 14.706], [7.602, 2.123, 17.666], [9.618, 6.62, 14.01], [0.669, 9.206, 18.371], [4.083, 7.847, 15.09], [5.382, 6.364, 12.041], [6.981, 3.646, 13.483], [2.846, 7.555, 13.45], [9.04, 0.717, 12.432], [9.221, 0.743, 17.032], [6.742, 1.055, 14.872], [5.478, 4.468, 12.455], [3.899, 4.093, 18.669], [8.449, 5.313, 16.861], [1.603, 0.992, 12.73]]}, "structure_after_r2SCAN": {"cell_angstrom": [10.5, 10.5, 28.0], "elements": "O Si Si O O O Si O O O O Si O Si Si O Si Si O O O Si Si O O O O O O O O O Si O O O Si Si O O O Si O O O O Si O Si O Si O O O O Si O O Si Si O O Si Si O O Si O Si O O O Hf O O Hf O O Hf O O O Hf Hf Hf O O Hf O O Hf O O Hf O O O Hf O O O O O O Hf Hf O O O O O O O O O O O Hf Hf O O O O O O Hf Hf O O Hf O O Hf Hf Hf O O O O Hf O Hf Hf Hf O O O Mg Mg O O Mg Mg Mg Sc O Sc O O O Mg", "tags": "11011110011110101111101110110111100101000000001100000110011111001001000012212211222112212211122211111112211121121222122111212212221122222111122111111111111111111", "positions_angstrom": [[1.769, 2.49, 9.18], [1.893, 8.216, 9.308], [0.545, 3.571, 8.734], [0.251, 2.289, 12.24], [0.1, 4.122, 10.138], [7.17, 6.504, 11.304], [3.882, 4.4, 12.416], [4.433, 6.752, 5.147], [5.133, 9.379, 5.643], [5.234, 10.303, 10.52], [4.869, 5.527, 9.401], [8.062, 5.356, 10.622], [8.778, 4.272, 11.612], [8.955, 9.348, 6.784], [5.705, 8.457, 14.373], [5.259, 4.156, 5.203], [4.066, 2.32, 14.378], [0.359, 8.334, 12.038], [9.301, 7.763, 12.223], [4.508, 2.05, 9.418], [7.817, 9.922, 13.216], [8.358, 6.497, 8.038], [3.657, 9.961, 11.023], [7.055, 7.951, 15.069], [3.223, 3.613, 11.116], [4.256, 7.725, 7.585], [8.909, 6.287, 9.548], [4.297, 2.49, 15.957], [6.817, 6.023, 7.961], [3.334, 3.622, 13.722], [1.02, 7.226, 12.977], [3.292, 9.184, 12.34], [5.591, 0.839, 9.275], [9.848, 2.943, 7.76], [9.446, 10.3, 7.998], [0.396, 9.918, 12.455], [4.066, 5.213, 5.581], [3.069, 2.341, 10.154], [5.896, 3.523, 7.614], [5.955, 1.586, 5.688], [10.474, 4.151, 5.471], [6.244, 3.152, 6.068], [1.408, 8.662, 7.821], [2.59, 8.597, 5.58], [10.284, 9.016, 5.858], [8.441, 7.936, 7.358], [8.914, 3.985, 15.387], [9.412, 1.725, 10.233], [6.064, 0.06, 6.302], [7.864, 3.404, 5.881], [1.165, 8.214, 6.288], [2.559, 4.74, 5.134], [1.379, 4.453, 7.637], [7.185, 1.187, 9.19], [2.882, 0.968, 11.081], [1.242, 4.994, 6.085], [0.971, 6.608, 6.117], [2.535, 6.705, 9.194], [9.863, 3.096, 11.193], [8.667, 0.523, 9.347], [8.452, 9.884, 10.503], [7.16, 4.261, 9.797], [9.262, 3.897, 6.546], [3.867, 6.323, 8.374], [3.062, 9.26, 9.688], [5.434, 0.229, 7.802], [4.122, 8.143, 5.986], [0.745, 8.23, 10.435], [6.134, 4.733, 8.675], [9.126, 5.378, 7.187], [7.634, 10.082, 6.145], [3.843, 5.244, 7.18], [6.027, 10.217, 18.293], [6.0, 7.486, 20.774], [5.999, 10.209, 20.58], [3.248, 10.002, 15.546], [9.5, 7.485, 20.772], [7.752, 4.999, 22.535], [0.787, 7.637, 16.819], [7.723, 6.113, 18.876], [9.502, 10.209, 20.581], [0.749, 2.559, 22.585], [9.5, 3.706, 22.162], [9.235, 4.7, 18.558], [4.577, 7.381, 17.109], [4.249, 5.0, 22.536], [9.498, 2.235, 20.772], [7.916, 7.14, 16.731], [4.249, 7.808, 22.587], [7.75, 2.558, 22.591], [9.821, 10.029, 18.485], [7.339, 3.514, 18.478], [4.268, 6.384, 18.901], [9.501, 8.956, 22.164], [0.75, 7.808, 22.587], [0.751, 10.25, 22.538], [8.073, 1.985, 12.977], [0.456, 1.955, 16.948], [9.774, 7.232, 15.546], [7.809, 0.546, 18.92], [9.188, 8.204, 17.784], [7.726, 2.863, 15.511], [5.98, 5.946, 16.772], [0.749, 5.0, 22.536], [2.501, 3.706, 22.162], [7.573, 8.594, 11.85], [0.628, 1.05, 18.899], [4.502, 0.992, 18.9], [7.75, 10.248, 22.538], [1.857, 3.398, 17.718], [10.362, 3.254, 15.446], [9.502, 4.959, 20.578], [6.539, 0.681, 16.642], [2.501, 10.208, 20.581], [6.001, 4.96, 20.579], [6.001, 2.235, 20.775], [2.593, 6.501, 16.934], [6.001, 3.706, 22.162], [7.75, 6.371, 21.062], [9.635, 2.937, 18.007], [4.18, 9.383, 17.182], [0.576, 5.892, 18.647], [2.501, 2.234, 20.773], [5.541, 2.134, 13.755], [4.25, 2.559, 22.588], [4.25, 1.119, 21.064], [6.012, 4.865, 18.502], [7.751, 7.807, 22.589], [2.499, 4.959, 20.579], [2.5, 8.955, 22.163], [3.526, 5.979, 12.427], [6.37, 8.3, 17.759], [0.749, 6.37, 21.061], [6.001, 8.956, 22.164], [0.749, 1.12, 21.062], [2.5, 7.486, 20.771], [4.25, 10.25, 22.539], [1.895, 8.639, 15.287], [2.247, 0.906, 16.598], [2.514, 5.143, 18.442], [8.581, 4.885, 14.071], [7.749, 1.12, 21.064], [4.25, 6.371, 21.061], [3.486, 2.155, 17.695], [5.819, 8.082, 12.766], [3.042, 1.071, 14.077], [5.279, 10.003, 14.586], [7.927, 1.934, 17.414], [9.766, 6.475, 13.803], [1.042, 9.056, 18.036], [4.381, 7.665, 14.946], [5.385, 6.352, 11.986], [7.034, 3.59, 13.381], [2.844, 7.517, 13.541], [9.161, 0.654, 12.307], [9.552, 0.554, 16.744], [6.9, 0.954, 14.654], [5.516, 4.448, 12.368], [4.234, 3.886, 18.417], [8.766, 5.131, 16.615], [1.679, 0.933, 12.704]]}, "run_times": ["melt and quench of 2 cells with the learned potential PET-MAD, 64 runs (161 atoms): 1,972 to 5,791 s each on 4 vCPUs (AMD EPYC, Intel Xeon).", "r²SCAN relaxation, 128 runs (161 atoms): 85 to 767 s each on 16 vCPUs (AMD EPYC, Intel Xeon).", "HSE06 single point, 4 runs (161 atoms): 411 to 1,130 s each on 16 vCPUs (AMD EPYC, Intel Xeon)."]}